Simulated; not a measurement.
{"formula": "CsKPb2As2", "space_group": "P3m1", "property": "spin–orbit splittings at the band edges", "method": {"name": "r²SCAN with spin–orbit coupling", "program": "dft", "known_error": "In our tests on 11 semiconductors with no atom heavier than tellurium, r²SCAN's split-off energies were typically 5% under the measured ones (in Carrier and Wei, arXiv:cond-mat/0403409), while its gaps are usually too narrow, and its spin splittings have had only one test against measurement (Sakano et al., arXiv:1205.3005)."}, "notes": ["The bands, and so the gap, were made self-consistent with spin–orbit coupling, with no atom moved.", "Coordinates of k are in the reciprocal axes of the conventional cell.", "The remaining notes are on the crystal's structure and ground state.", "The ground state's two gaps alone don't show whether spin–orbit coupling has inverted the bands.", "Without spin–orbit coupling, the gap in r²SCAN+rVV10 of a compound of Pb, Bi or Po can be far wider than the real one, as it is in PbTe and Bi₂Te₃.", "With spin–orbit coupling a gap in r²SCAN+rVV10 is usually too narrow, unless the bands are inverted, so it needn't be nearer the real one than the gap without."], "caution": "Some of these results are doubtful; see the notes after them.", "values": {"r²SCAN_gap_without_the_coupling_eV": 0.62, "r²SCAN_gap_with_the_coupling_eV": 0.38, "valence_top_at": "near k = (0.04, 0.04, 0)", "conduction_bottom_at": "near k = (0.04, 0, 0)", "valence_spin_splitting_meV": 140, "conduction_spin_splitting_meV": 310, "conduction_spin_splitting_coefficient_α_eV_Å": 2.3}, "structure": {"cell": {"a": 4.309, "c": 12.964}, "sites": [["Cs", "1a", 0, 0, 0], ["K", "1b", "1/3", "2/3", 0.4983], ["Pb", "1c", "2/3", "1/3", 0.2906], ["Pb", "1c", "2/3", "1/3", 0.7619], ["As", "1a", 0, 0, 0.6581], ["As", "1b", "1/3", "2/3", 0.1875]], "relaxed_in": "r²SCAN+rVV10", "starting_structure": "a calculated one from the Open Quantum Materials Database"}, "ground_state": {"method": "r²SCAN+rVV10", "program": "dft", "energy_above_hull_meV_per_atom": 10, "magnetic_order": "none"}, "notes_on_the_results": {"notes": ["In so narrow a gap the coupling may have inverted the bands, which this calculation doesn't check.", "Without the coupling, neither edge is a threefold level that lies clear of the other bands, so no split-off energy is given.", "Spins at the valence edge: the band's two branches lie 136 meV apart. The edge lies 0.121 Å⁻¹ from Γ, where time reversal makes them meet, and 349 meV higher than the band there. That is more than the splitting, so the edge has been moved by something else, and no linear coefficient describes it. Close to Γ the band's branches part by 2αk, with α of 0.52 eV Å across [0 0 1] and next to nothing along it, which doesn't count as the edge's.", "Spins at the conduction edge: the band's two branches lie 311 meV apart. The edge lies 0.070 Å⁻¹ from Γ, where time reversal makes them meet, and 98 meV lower than the band there. Near Γ they part by 2αk, with a linear coefficient α of 2.34 eV Å across [0 0 1] and next to nothing along it. The spins circle round the point at right angles to k, in Rashba's pattern. Their component along any one axis makes up at most 50% of their squared length, with each direction of k weighted by its splitting squared. Rashba's pattern makes up 100% of the spins' squared length, with the same weights."]}, "run_times": {"this_property": ["r²SCAN single point, 2 runs (6 atoms): 10 s (225 k-points) and 11 s (54 k-points) on 4 vCPUs (Intel Xeon).", "r²SCAN single point with band energies, 5 runs (6 atoms, 144 k-points): from 11 s (bands at 15 k-points) to 28 s (bands at 103 k-points) on 4 vCPUs (Intel Xeon), summing to 89 s.", "r²SCAN+SOC single point with band energies (6 atoms, 144 k-points, with a search for the band edges over many further k-points): 14 s on 16 vCPUs (Intel Xeon).", "Together these used 11 vCPU-minutes."]}}